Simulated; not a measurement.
{"formula": "C5H4CoNO3P", "space_group": "P2_1/c", "property": "lattice thermal conductivity", "of": {"temperature_K": 600}, "method": {"name": "the phonons' Boltzmann equation with three-phonon, four-phonon and isotope scattering but none by spins, and wave-like tunnelling between branches, on forces from r²SCAN+rVV10", "program": "The DFT code, phono3py 4.13 and FourPhonon 1.3, with our own scripts for the force constants", "known_error": "In our tests near 300 K, some in PBEsol, crystals that were too anharmonic for this method or had imaginary modes came out at 0.3 to 4 times the measured value."}, "notes": ["An element's sites are numbered in the order in which the structure lists them.", "Wavevectors q are in the reciprocal axes of the conventional cell.", "The remaining notes are on the crystal's structure and ground state.", "Without a U, the gap in r²SCAN+rVV10 of a compound with moments on an open d shell can be several times too narrow.", "r²SCAN+rVV10 can choose the wrong magnetic order, or give one to a crystal that really has none."], "caution": "Some of these results are doubtful; see the notes after them.", "structure": {"cell": {"a": 5.095, "b": 14.837, "c": 9.504, "beta": 118.65}, "sites": [["N", "4e", 0.2211, 0.1019, 0.1509], ["H", "4e", 0.0263, 0.5533, 0.0895], ["H", "4e", -0.0025, 0.1769, 0.2441], ["H", "4e", 0.1684, 0.6, 0.8928], ["H", "4e", 0.434, 0.0174, 0.0675], ["Co", "4e", 0.2125, 0.2031, 0.0084], ["C", "4e", 0.0763, 0.041, 0.3357], ["C", "4e", 0.0932, 0.1115, 0.2448], ["C", "4e", 0.1885, 0.5428, 0.8272], ["C", "4e", 0.3218, 0.5534, 0.7294], ["C", "4e", 0.3342, 0.0212, 0.1451], ["P", "4e", 0.4553, 0.6626, 0.7066], ["O", "4e", 0.1935, 0.7277, 0.6586], ["O", "4e", 0.2854, 0.1875, 0.6299], ["O", "4e", 0.4523, 0.1504, 0.9229]], "relaxed_in": "r²SCAN+rVV10", "starting_structure": "a measured one from the Crystallography Open Database"}, "values": {"conductivity_W_per_m_K": null}, "ground_state": {"method": "r²SCAN+rVV10", "program": "dft", "energy_above_hull_meV_per_atom": 198, "magnetic_order": "ferrimagnetic", "kind_of_order_is_decided_in_this_method": false}, "notes_on_the_results": {"notes": ["The conductivity isn't settled, since the calculation gives its phonons a mean width of 24.8% of their frequencies, counting none as over 100%, which is too wide for the method, whose limit is 8%. That width may be the method's error, since the crystal has stiff bonds, with phonons up to 3250 cm⁻¹, and where such bonds swing, as in a molecular ion, this method can overstate four-phonon scattering. Without four-phonon scattering, whose calculated rates are unsure once they are so high, the mean width would be 5.9%. The fitted force constants give no imaginary phonon.", "The solution itself came to 1.43 W/(m K), as a mean over directions. That and the figures below may be far off, and count as no values. In our tests, crystals that were too anharmonic mostly came out at 0.4 to 0.9 times their measured conductivities, but CuI at 4 times. The force constants were fitted to the forces in 70 randomly displaced supercells, with Born charges found by perturbation theory with PBEsol+U, on the crystal as relaxed in that, with a U of 3.32 eV on Co.", "By direction, the solution came to 1.49 W/(m K) along a, 1.66 along b and 1.85 along c, and its principal values are 0.55, 1.66 and 2.08. The lowest lies 23° from the normal to b and c.", "The forces are those of the ferrimagnetic state that was calculated, at 0 K. Its spins then have less symmetry than the crystal, so the fit averages the force constants over their domains, and misses the harmonic forces by 0.4%. Heat that the spins carry is left out, and so is their scattering of phonons. That scattering would lower the lattice's part, above all where the spins are disordered. In our test at 300 K, MnF₂, MnO and MnTe, and NiO and Fe₂O₃ with a U, came out at 0.7 to 1.4 times their measured conductivities, but Cr₂O₃ at 3.4 times.", "The heat capacity is 2.73 MJ/(m³ K). In displacements as large as classical thermal motion's, the cubic forces are 18% of the harmonic ones. The strongest bonds set that figure, which says little of a loosely held atom. Over all the modes, most of which carry little heat, the phonons' widths are on average 24.8% of their frequencies, and would be 5.9% without four-phonon scattering. Four-phonon collisions make 50% of the scattering of those that carry the heat.", "Half of the heat is carried by phonons below 48 cm⁻¹, and nine tenths below 374, in a spectrum that reaches 3250 and whose widest gap runs from 1616 to 3148. Half is carried by free paths of over 0.98 nm, in modes that hold 0.89% of the heat capacity. Half is carried by phonons that are faster than 1.7 km/s, and half by those that live longer than 0.66 ps. These medians follow whichever modes still carry the heat, so more scattering can raise them. Those figures are of the mean over directions. In the worst one, half of the heat is carried by modes that hold 0.55% of the heat capacity, and the carriers' velocities have a median component that way of 1.2 km/s, and their lifetimes a median of 0.60 ps. In the best, those are 0.70%, 1.4 km/s and 0.51 ps.", "By frequency, in steps of 100 cm⁻¹ from zero, the shares of the heat are 72, 9, 9, 2, 1, 2, 1, 0, 0 and 0%, with 5% above 1000. By branch, counted from the lowest at each wavevector, the first 6 carry 25, 16, 7, 5, 5 and 3%, and the other 174 together 39%.", "These are the 8 modes with the largest shares of the heat on this mesh of 63 wavevectors, each with its number of equivalent wavevectors, its frequency, speed and lifetime, and their joint share: branch 1 at q = (0, 1/3, 0), ×2, 14 cm⁻¹, 1.8 km/s, 9.7 ps, 8.1%; branch 2 at q = (0, 1/3, 1/3), ×4, 31 cm⁻¹, 1.8 km/s, 1.8 ps, 4.1%; branch 2 at q = (1/7, 0, −1/3), ×2, 38 cm⁻¹, 2.5 km/s, 1.4 ps, 4.1%; branch 1 at q = (1/7, 1/3, 0), ×4, 29 cm⁻¹, 2.1 km/s, 1.4 ps, 4.0%; branch 1 at q = (0, 1/3, 1/3), ×4, 28 cm⁻¹, 1.7 km/s, 1.7 ps, 3.6%; branch 1 at q = (1/7, 1/3, −1/3), ×4, 26 cm⁻¹, 1.8 km/s, 1.1 ps, 2.6%; branch 3 at q = (0, 1/3, 0), ×2, 24 cm⁻¹, 3.1 km/s, 0.84 ps, 2.2%; branch 1 at q = (1/7, 0, 0), ×2, 23 cm⁻¹, 2.2 km/s, 1.1 ps, 2.1%. The modes nearest Γ also stand for the longer waves that the mesh misses, so their shares, and those of the lowest frequencies, depend on the mesh. The four-phonon rates are sampled at random, so the lifetime and share of a mode that is scattered mostly that way can be far off.", "It would be 15% higher without four-phonon scattering, the same with one isotope of each element, and the same by relaxation times, which treat every collision as resisting the flow. Tunnelling between modes gives 93% of it, or 1.3 W/(m K), which is left out of the shares of the heat above. In grains of 100 nm, whose walls scatter every phonon, it is 1.43 W/(m K), or 100% as much. That includes 1.3 W/(m K) of tunnelling, which was calculated again with the walls' scattering added to the modes' widths. Of the heat in those grains, tunnelling aside, half is carried below 49 cm⁻¹ and nine tenths below 380, and the lowest three branches carry 47%. With tunnelling, the conductivity within such a grain is 1.49 W/(m K) along a, 1.65 along b and 1.85 along c. Tunnelling isn't calculated again for the mean values without four-phonon scattering and with one isotope of each element, but is held at 1.3 W/(m K).", "By the fitted force constants, the lowest optical mode at Γ is 45 cm⁻¹, with 36% of its kinetic energy on Co, 33% on O (15% on O3) and 18% on P; and the lowest mode of the waves that double the cell, at q = (1/2, 1/2, 1/2), is 5 cm⁻¹, with 56% of its kinetic energy on C (21% on C1 and 18% on C5), 15% on H and 10% on Co. Under 40 cm⁻¹ the fit can be off by tens of cm⁻¹, and can hide a weak instability. A mode can be low because its atoms are heavy, so these shares needn't show which atom is held most loosely.", "At 600 K its phonons are strongly damped. Heat then also shifts their frequencies, which is left out, and can change the value by a third or more. The widths and the four-phonon share may be too high, and the conductivity too low, since the crystal has stiff bonds, with phonons up to 3250 cm⁻¹, and where such bonds swing, as in a molecular ion, this method can overstate four-phonon scattering. Hydrogen's zero-point motion is large, and its effect on the force constants is left out. In our test, r²SCAN gave LiH 1.5 times its measured conductivity, and NaH 3 times a pressed pellet's.", "In its harmonic spectrum, by frozen waves, a mode at Γ or on the zone's boundary is too soft, beside the calculation's noise, to be sure of its frequency or that it's real.", "The remaining notes are on the crystal's structure and ground state.", "The magnetic order is undecided, since the lowest states are too close to rank with confidence.", "The gap depends on the order: in r²SCAN+rVV10 and on the same k-points, another state, with opposed spins and no net moment, has a gap that is 0.19 eV wider."]}, "run_times": {"this_property": ["Drawing of randomly displaced supercells: 11 s on 4 vCPUs (AMD EPYC).", "r²SCAN+rVV10 single point, 74 runs (spin-polarised): from 28 s (180 atoms, 4 k-points) to 6.7 min (300 atoms, 2×2×2 k-mesh) on 16 vCPUs, summing to 2.0 h.", "PBEsol+U single point, 3 runs (60 atoms, spin-polarised): from 17 s (16 k-points) to 2.2 min (56 k-points) on 16 vCPUs, summing to 3.1 min.", "PBEsol+U search for the lowest filling of the orbitals (60 atoms, 6 k-points, spin-polarised, light settings): 14 s on 16 vCPUs (AMD EPYC).", "PBEsol+U relaxation (60 atoms, 16 k-points, spin-polarised, 11 steps): 2.5 min on 16 vCPUs (Intel Xeon).", "PBEsol+U single point with band energies, 2 runs (60 atoms, 56 k-points, spin-polarised): 1.7 min (bands at 75 k-points) and 3.4 min (bands at 30 k-points) on 16 vCPUs.", "PBEsol+U DFPT permittivity and Born charges with their ground state (60 atoms, 24 k-points, further k-points of its own for the field's response, spin-polarised): 3.2 min on 16 vCPUs (AMD EPYC).", "phono3py and FourPhonon, phonon Boltzmann transport with three-phonon scattering and randomly sampled four-phonon processes, after a fit of force constants to given forces (60 atoms, 63 three-phonon q-points): 20 min on 32 vCPUs (AMD EPYC).", "Together these used 47 vCPU-hours."]}}